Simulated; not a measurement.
{"formula": "K3IO5", "space_group": "P4/nmm", "property": "electronic permittivity and Born charges", "method": {"name": "HSE06 perturbation theory, with the ions held, on the structure from r²SCAN", "program": "dft", "known_error": "In our tests of HSE06 on 19 crystals without moments, the electronic permittivity was typically 2% from the measured one, and at worst 35% too low."}, "notes": ["The indices and the reflectance, at normal incidence, hold well below the gap and above the vibrations, and the polarisability is by Clausius and Mossotti's relation. A single permittivity is a mean over directions, and the single index and the reflectance follow from the mean electronic permittivity. The principal indices are listed lowest first, and the birefringence is their spread.", "Tensors have x along a and y in the plane of a and b, and a Born tensor is that of the atom at its site's listed position, with a row for each direction of the field. An element's sites are numbered in the structure's order.", "The values leave out spin–orbit coupling.", "The remaining notes are on the crystal's structure and ground state.", "The gap in r²SCAN is typically 20 to 30% too narrow, by our tests."], "caution": "Some of these results are doubtful; see the notes after them.", "values": {"electronic_permittivity": 2.54, "refractive_index": 1.59, "principal_refractive_indices": [1.545, 1.619, 1.619], "birefringence": 0.074, "reflectance_below_the_gap": 0.053, "electronic_polarisability_Å3_per_formula_unit": 12.8, "electronic_permittivity_tensor": [[2.62, 0, 0], [0, 2.62, 0], [0, 0, 2.39]], "born_charges_e": [{"site": "K1", "mean": 1.18, "tensor": [[1.12, 0, 0], [0, 1.12, 0], [0, 0, 1.3]]}, {"site": "K2", "mean": 1.17, "tensor": [[1.19, 0, 0], [0, 1.19, 0], [0, 0, 1.13]]}, {"site": "K3", "mean": 1.35, "tensor": [[1.41, 0, 0], [0, 1.41, 0], [0, 0, 1.22]]}, {"site": "I", "mean": 3.62, "tensor": [[4.02, 0, 0], [0, 4.02, 0], [0, 0, 2.81]]}, {"site": "O1", "mean": -1.42, "tensor": [[-1.14, 0, 0], [0, -1.14, 0], [0, 0, -1.98]]}, {"site": "O2", "mean": -1.47, "tensor": [[-1.65, -0.4, 0.15], [-0.4, -1.65, 0.15], [0.18, 0.18, -1.12]]}]}, "structure": {"origin_choice": 2, "cell": {"a": 6.233, "c": 8.121}, "sites": [["K", "2a", 0.75, 0.25, 0], ["K", "2b", 0.75, 0.25, 0.5], ["K", "2c", 0.25, 0.25, 0.2101], ["I", "2c", 0.25, 0.25, 0.7413], ["O", "2c", 0.25, 0.25, 0.5196], ["O", "8j", 0.0444, 0.0444, 0.7874]], "relaxed_in": "r²SCAN", "starting_structure": "a calculated one from the Materials Project"}, "ground_state": {"method": "r²SCAN", "program": "dft", "energy_above_hull_meV_per_atom": 18, "magnetic_order": "none"}, "notes_on_the_results": {"notes": ["The structure's stability wasn't tested in HSE06. In r²SCAN a vibration at Γ is imaginary, at 71i cm⁻¹.", "The remaining notes are on the crystal's structure and ground state.", "The crystal's relaxation began in space group P4/ncc with 36 atoms in the primitive cell, and ended within 0.03 Å of the higher symmetry of space group P4/nmm.", "The crystal lies 18 meV per atom above another structure of this formula, one built by analogy in space group P3_121."]}, "run_times": {"this_property": ["HSE06 single point (18 atoms, 3×3×3 k-mesh): 27 s on 16 vCPUs (Intel Xeon).", "HSE06 DFPT permittivity and Born charges with their ground state (18 atoms, 3×3×3 k-mesh, further k-points of its own for the field's response): 35 s on 32 vCPUs (AMD EPYC).", "Together these used 26 vCPU-minutes."]}}